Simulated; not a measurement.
{"series": "Capture at the (+1/0) level of Sb on a cation's site, in several hosts", "what_changes": "the host", "about": "These values are gathered from the members' own records, and the series may have further members that aren't given here. A pair of members is compared in the methods that have both. The methods disagree on it if two put it in opposite orders, each by more than any stated margin, and it's otherwise too close to tell if one is within that margin. Signs are counted likewise. A percentage is null where the mean size is within the margin. Agreement between methods doesn't show that they're right.", "quantities": [{"quantity": "the level above the valence band, in eV", "methods_and_checks": ["DFT, in supercells of 120 to 224 sites, with the screened hybrid HSE06, r²SCAN with 1/ε∞ of exact exchange (DD-r²SCAN), the middle-range hybrid HISS and plain r²SCAN. Each has its own band edges and its own curves, along the line between the two charges' minima. A small v is a vacancy. HSE06's levels passed their lab check, missing 55 measured ones, mostly in Si, Ge and GaN, by 0.13 eV on average (10% of the gap), while HISS's and r²SCAN's failed it. HSE06's differences within a host missed by 0.14 eV, nearly their own mean size, its only three in oxides were about 0.4 eV too shallow, and no gate oxide or silicon nitride was checked."], "members": [{"member": "Sb_Ga in zinc-blende GaSb", "note": "It's outside the gap in r²SCAN.", "HSE06": 0.66, "HISS": 0.84}, {"member": "Sb_Ga in zinc-blende GaAs", "HSE06": 1.11, "HISS": 1.35}, {"member": "Sb_In in zinc-blende InP", "DD-r²SCAN": 1.18, "HISS": 1.4}, {"member": "Sb_Cd in zinc-blende CdTe", "note": "Its own record has further notes.", "HSE06": 1.38, "HISS": 1.48, "r²SCAN": 1.11}, {"member": "Sb_B in zinc-blende BAs", "note": "Its own record has further notes.", "HSE06": 1.34, "DD-r²SCAN": 1.35, "HISS": 1.63, "r²SCAN": 1.03}, {"member": "Sb_Zn in zinc-blende ZnTe", "note": "Its own record has further notes.", "HSE06": 1.36, "DD-r²SCAN": 1.39}, {"member": "Sb_Ga in zinc-blende GaP", "note": "Its own record has further notes.", "HSE06": 1.39, "DD-r²SCAN": 1.43, "HISS": 1.68, "r²SCAN": 1.11}, {"member": "Sb_Ga in crystalline InGaZnO₄, with Ga and Zn ordered in rows", "note": "+1 is never the stable charge.", "HSE06": 2.5, "DD-r²SCAN": 3.15}, {"member": "Sb_Ga in wurtzite GaN", "note": "Its own record has further notes.", "HSE06": 2.74, "DD-r²SCAN": 2.99, "HISS": 3.13, "r²SCAN": 2.22}, {"member": "Sb_Ga in β-Ga₂O₃", "note": "It lies on site 2 of Ga's 2 kinds (6 O at a mean 2.00 Å in the crystal). +1 is never the stable charge.", "HSE06": 3.33, "DD-r²SCAN": 4.08, "HISS": 3.97, "r²SCAN": 2.51}, {"member": "Sb_La in hexagonal La₂O₃", "note": "+1 is never the stable charge.", "HSE06": 1.8, "DD-r²SCAN": 2.35, "HISS": 2.38}, {"member": "Sb_Zr in monoclinic ZrO₂", "note": "0 is never the stable charge.", "HSE06": 3.54, "DD-r²SCAN": 4.03, "HISS": 4.3, "r²SCAN": 2.77}, {"member": "Sb_Al in rhombohedral LaAlO₃", "note": "+1 is never the stable charge.", "HSE06": 3.83, "DD-r²SCAN": 4.41, "HISS": 4.48, "r²SCAN": 3.14}, {"member": "Sb_Hf in Hf₀.₅Zr₀.₅O₂ in hafnia's polar orthorhombic form, with Hf and Zr in alternate (001) planes", "note": "0 is never the stable charge.", "HSE06": 3.59, "DD-r²SCAN": 4.05, "HISS": 4.37, "r²SCAN": 2.77}, {"member": "Sb_Y in bixbyite Y₂O₃", "note": "It lies on site 1 of Y's 2 kinds (6 O at a mean 2.28 Å in the crystal). +1 is never the stable charge.", "HSE06": 2.63, "DD-r²SCAN": 3.37, "HISS": 3.19, "r²SCAN": 1.97}, {"member": "Sb_Si in β-Si₃N₄", "note": "0 is never the stable charge.", "HSE06": 3.41, "DD-r²SCAN": 3.98, "HISS": 4.08, "r²SCAN": 2.69}, {"member": "Sb_Si in orthorhombic Si₂N₂O", "note": "Its own record has further notes.", "HSE06": 3.16, "DD-r²SCAN": 4.04, "HISS": 3.83, "r²SCAN": 2.39}, {"member": "Sb_Hf in hafnon, HfSiO₄", "note": "0 is never the stable charge.", "HSE06": 3.28, "DD-r²SCAN": 4.12, "HISS": 4.02, "r²SCAN": 2.49}, {"member": "Sb_Si in α-quartz SiO₂", "note": "Its own record has further notes.", "HSE06": 3.66, "DD-r²SCAN": 5.4, "HISS": 4.5, "r²SCAN": 2.67}, {"member": "Sb_Al in α-Al₂O₃", "note": "+1 is never the stable charge.", "HSE06": 4.06, "DD-r²SCAN": 5.26, "HISS": 4.77, "r²SCAN": 3.32}]}, {"quantity": "the mean of the two charges' relaxation energies, in eV", "methods_and_checks": ["DFT, in supercells of 120 to 224 sites, with the screened hybrid HSE06, r²SCAN with 1/ε∞ of exact exchange (DD-r²SCAN), the middle-range hybrid HISS and plain r²SCAN. Each has its own band edges and its own curves, along the line between the two charges' minima. A small v is a vacancy. These missed their lab check: 20 in HSE06, mostly in GaN, were too large by 0.17 eV on average (53% of their mean), as an offset and not a factor, though changes within a host were good to 28%."], "members": [{"member": "Sb_Ga in zinc-blende GaSb", "HSE06": 0.06, "DD-r²SCAN": 0.05, "HISS": 0.07, "r²SCAN": 0.04}, {"member": "Sb_Ga in zinc-blende GaAs"}, {"member": "Sb_In in zinc-blende InP", "HSE06": 0.19, "DD-r²SCAN": 0.19, "HISS": 0.21, "r²SCAN": 0.17}, {"member": "Sb_Cd in zinc-blende CdTe", "note": "Its own record has further notes. HSE06's, DD-r²SCAN's, HISS's and r²SCAN's rest on an extended curve.", "HSE06": 0.74, "DD-r²SCAN": 0.78, "HISS": 0.8, "r²SCAN": 0.69}, {"member": "Sb_B in zinc-blende BAs", "note": "Its own record has further notes.", "HSE06": 0.2, "DD-r²SCAN": 0.18, "HISS": 0.24}, {"member": "Sb_Zn in zinc-blende ZnTe", "note": "Its own record has further notes.", "HSE06": 0.71, "DD-r²SCAN": 0.73, "r²SCAN": 0.67}, {"member": "Sb_Ga in zinc-blende GaP", "note": "Its own record has further notes.", "HSE06": 0.28, "DD-r²SCAN": 0.25, "HISS": 0.28, "r²SCAN": 0.23}, {"member": "Sb_Ga in crystalline InGaZnO₄, with Ga and Zn ordered in rows", "note": "+1 is never the stable charge. r²SCAN's rests on an extended curve.", "HSE06": 1.01, "DD-r²SCAN": 1.11}, {"member": "Sb_Ga in wurtzite GaN", "note": "Its own record has further notes. r²SCAN's rests on an extended curve.", "DD-r²SCAN": 1.08}, {"member": "Sb_Ga in β-Ga₂O₃", "note": "It lies on site 2 of Ga's 2 kinds (6 O at a mean 2.00 Å in the crystal). +1 is never the stable charge. r²SCAN's rests on an extended curve.", "HSE06": 1.12, "DD-r²SCAN": 1.27, "HISS": 1.37}, {"member": "Sb_La in hexagonal La₂O₃", "note": "+1 is never the stable charge.", "HSE06": 1.18, "HISS": 1.32, "r²SCAN": 1.02}, {"member": "Sb_Zr in monoclinic ZrO₂", "note": "0 is never the stable charge.", "HSE06": 1.44, "DD-r²SCAN": 1.53, "HISS": 1.67}, {"member": "Sb_Al in rhombohedral LaAlO₃", "note": "+1 is never the stable charge. r²SCAN's rests on an extended curve.", "HISS": 1.85, "r²SCAN": 1.61}, {"member": "Sb_Hf in Hf₀.₅Zr₀.₅O₂ in hafnia's polar orthorhombic form, with Hf and Zr in alternate (001) planes", "note": "0 is never the stable charge.", "DD-r²SCAN": 1.62, "HISS": 1.75, "r²SCAN": 1.31}, {"member": "Sb_Y in bixbyite Y₂O₃", "note": "It lies on site 1 of Y's 2 kinds (6 O at a mean 2.28 Å in the crystal). +1 is never the stable charge.", "HSE06": 1.4, "r²SCAN": 1.28}, {"member": "Sb_Si in β-Si₃N₄", "note": "0 is never the stable charge.", "HSE06": 1.25, "DD-r²SCAN": 1.33, "HISS": 1.39}, {"member": "Sb_Si in orthorhombic Si₂N₂O", "note": "Its own record has further notes.", "HSE06": 1.73, "HISS": 1.94}, {"member": "Sb_Hf in hafnon, HfSiO₄", "note": "0 is never the stable charge.", "HSE06": 1.34, "DD-r²SCAN": 1.44}, {"member": "Sb_Si in α-quartz SiO₂", "note": "Its own record has further notes.", "HSE06": 1.87, "DD-r²SCAN": 2.18, "HISS": 2.11}, {"member": "Sb_Al in α-Al₂O₃", "note": "+1 is never the stable charge.", "DD-r²SCAN": 1.61, "r²SCAN": 1.44}]}, {"quantity": "the classical barrier to capturing an electron, in eV, where the level is in the gap and the curves give one under 2.5", "methods_and_checks": ["DFT, in supercells of 120 to 224 sites, with the screened hybrid HSE06, r²SCAN with 1/ε∞ of exact exchange (DD-r²SCAN), the middle-range hybrid HISS and plain r²SCAN. Each has its own band edges and its own curves, along the line between the two charges' minima. A small v is a vacancy. These missed their lab check: half of 16 in HSE06 were 0.12 to 2.3 eV where the measured activation energy is under 0.09, so a high one doesn't show that the real capture is slow."], "members": [{"member": "Sb_Ga in zinc-blende GaSb", "HSE06": 0.01, "DD-r²SCAN": 0.01}, {"member": "Sb_Ga in zinc-blende GaAs", "HSE06": 0.03, "DD-r²SCAN": 0.03, "r²SCAN": 0.0}, {"member": "Sb_In in zinc-blende InP", "HSE06": 0.0, "DD-r²SCAN": 0.02, "HISS": 0.02, "r²SCAN": 0.0}, {"member": "Sb_Cd in zinc-blende CdTe", "note": "Its own record has further notes.", "DD-r²SCAN": 0.06, "HISS": 0.06}, {"member": "Sb_B in zinc-blende BAs", "note": "Its own record has further notes. HSE06's is not found, as the level stops moving."}, {"member": "Sb_Zn in zinc-blende ZnTe", "note": "Its own record has further notes. HSE06's, DD-r²SCAN's and HISS's rest on an extended curve.", "HSE06": 0.01, "DD-r²SCAN": 0.06, "HISS": 0.05, "r²SCAN": 0.0}, {"member": "Sb_Ga in zinc-blende GaP", "note": "Its own record has further notes. HSE06's is not found, as the level stops moving."}, {"member": "Sb_Ga in crystalline InGaZnO₄, with Ga and Zn ordered in rows", "note": "+1 is never the stable charge.", "HSE06": 0.06, "DD-r²SCAN": 0.0}, {"member": "Sb_Ga in wurtzite GaN", "note": "Its own record has further notes.", "HSE06": 0.04, "DD-r²SCAN": 0.0, "HISS": 0.0}, {"member": "Sb_Ga in β-Ga₂O₃", "note": "It lies on site 2 of Ga's 2 kinds (6 O at a mean 2.00 Å in the crystal). +1 is never the stable charge. DD-r²SCAN's, HISS's and r²SCAN's rest on an extended curve.", "HSE06": 0.01, "DD-r²SCAN": 0.02, "HISS": 0.0, "r²SCAN": 0.04}, {"member": "Sb_La in hexagonal La₂O₃", "note": "+1 is never the stable charge."}, {"member": "Sb_Zr in monoclinic ZrO₂", "note": "0 is never the stable charge. HSE06's, DD-r²SCAN's, HISS's and r²SCAN's rest on an extended curve.", "HSE06": 0.03, "DD-r²SCAN": 0.08, "HISS": 0.0, "r²SCAN": 0.01}, {"member": "Sb_Al in rhombohedral LaAlO₃", "note": "+1 is never the stable charge.", "HSE06": 0.01, "DD-r²SCAN": 0.01, "HISS": 0.03, "r²SCAN": 0.05}, {"member": "Sb_Hf in Hf₀.₅Zr₀.₅O₂ in hafnia's polar orthorhombic form, with Hf and Zr in alternate (001) planes", "note": "0 is never the stable charge. HSE06's, DD-r²SCAN's, HISS's and r²SCAN's rest on an extended curve.", "HSE06": 0.06, "DD-r²SCAN": 0.09, "HISS": 0.03, "r²SCAN": 0.04}, {"member": "Sb_Y in bixbyite Y₂O₃", "note": "It lies on site 1 of Y's 2 kinds (6 O at a mean 2.28 Å in the crystal). +1 is never the stable charge."}, {"member": "Sb_Si in β-Si₃N₄", "note": "0 is never the stable charge. HSE06's is 0.4 to 0.7, by where the extension begins."}, {"member": "Sb_Si in orthorhombic Si₂N₂O", "note": "Its own record has further notes. HSE06's is not found, as the level stops moving."}, {"member": "Sb_Hf in hafnon, HfSiO₄", "note": "0 is never the stable charge. HSE06's, HISS's and r²SCAN's rest on an extended curve."}, {"member": "Sb_Si in α-quartz SiO₂", "note": "Its own record has further notes. HSE06's is not found, as the level stops moving."}, {"member": "Sb_Al in α-Al₂O₃", "note": "+1 is never the stable charge. HSE06's rests on an extended curve."}]}, {"quantity": "the classical barrier to capturing a hole, in eV, where the level is in the gap and the curves give one under 2.5", "methods_and_checks": ["DFT, in supercells of 120 to 224 sites, with the screened hybrid HSE06, r²SCAN with 1/ε∞ of exact exchange (DD-r²SCAN), the middle-range hybrid HISS and plain r²SCAN. Each has its own band edges and its own curves, along the line between the two charges' minima. A small v is a vacancy. These missed their lab check: half of 16 in HSE06 were 0.12 to 2.3 eV where the measured activation energy is under 0.09, so a high one doesn't show that the real capture is slow."], "members": [{"member": "Sb_Ga in zinc-blende GaSb"}, {"member": "Sb_Ga in zinc-blende GaAs"}, {"member": "Sb_In in zinc-blende InP"}, {"member": "Sb_Cd in zinc-blende CdTe", "note": "Its own record has further notes. HSE06's is not found, as the level stops moving."}, {"member": "Sb_B in zinc-blende BAs", "note": "Its own record has further notes. HSE06's, DD-r²SCAN's and r²SCAN's rest on an extended curve."}, {"member": "Sb_Zn in zinc-blende ZnTe", "note": "Its own record has further notes. HSE06's is not found, as the level stops moving."}, {"member": "Sb_Ga in zinc-blende GaP", "note": "Its own record has further notes."}, {"member": "Sb_Ga in crystalline InGaZnO₄, with Ga and Zn ordered in rows", "note": "+1 is never the stable charge. DD-r²SCAN's rests on an extended curve.", "r²SCAN": 0.09}, {"member": "Sb_Ga in wurtzite GaN", "note": "Its own record has further notes. HSE06's, DD-r²SCAN's and r²SCAN's rest on an extended curve."}, {"member": "Sb_Ga in β-Ga₂O₃", "note": "It lies on site 2 of Ga's 2 kinds (6 O at a mean 2.00 Å in the crystal). +1 is never the stable charge."}, {"member": "Sb_La in hexagonal La₂O₃", "note": "+1 is never the stable charge. DD-r²SCAN's and r²SCAN's rest on an extended curve.", "r²SCAN": 0.02}, {"member": "Sb_Zr in monoclinic ZrO₂", "note": "0 is never the stable charge."}, {"member": "Sb_Al in rhombohedral LaAlO₃", "note": "+1 is never the stable charge."}, {"member": "Sb_Hf in Hf₀.₅Zr₀.₅O₂ in hafnia's polar orthorhombic form, with Hf and Zr in alternate (001) planes", "note": "0 is never the stable charge."}, {"member": "Sb_Y in bixbyite Y₂O₃", "note": "It lies on site 1 of Y's 2 kinds (6 O at a mean 2.28 Å in the crystal). +1 is never the stable charge."}, {"member": "Sb_Si in β-Si₃N₄", "note": "0 is never the stable charge."}, {"member": "Sb_Si in orthorhombic Si₂N₂O", "note": "Its own record has further notes."}, {"member": "Sb_Hf in hafnon, HfSiO₄", "note": "0 is never the stable charge."}, {"member": "Sb_Si in α-quartz SiO₂", "note": "Its own record has further notes."}, {"member": "Sb_Al in α-Al₂O₃", "note": "+1 is never the stable charge."}]}]}